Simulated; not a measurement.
{"formula": "EuIn2As2", "space_group": "P6_3/mmc", "property": "relaxed structure and ground state", "method": {"name": "r²SCANh", "program": "our DFT code", "in_general": "The crystal is relaxed with density functional theory in our DFT code, a plane-wave PAW code, using r²SCANh, a hybrid of r²SCAN with a tenth of exact exchange, with spin. DFT starts from a learned potential's guess (PET-MAD or PET-OMat) where that lies near the starting structure, and from the starting structure too where the guess goes far. A few collinear magnetic orders are tried wherever a moment survives, and the relaxation keeps the starting symmetry unless such an order lowers it. All this is at 0 K, for perfectly ordered crystals, without zero-point energy, spin–orbit coupling, a Hubbard U or long-range dispersion forces. Here r²SCAN relaxes each crystal first and searches its magnetic orders. r²SCANh then relaxes it again on a coarser k-mesh, and its energy is corrected to the usual mesh by the change that r²SCAN shows between the two. That leaves an error of about 2 meV per atom in an insulator, and up to 20 in a metal. Where both functionals give a crystal no moments and a gap of over 0.15 eV, and r²SCAN shows that the coarser mesh displaces its structure, that is corrected in the same way.", "caveats": ["With divalent europium a hybrid's gap can depend on the code. In HSE06, on the same structures of 18 such crystals, VASP's gap was 6 to about 75% narrower than that of our DFT code, with a median of 13%. The difference was mostly about 0.2 eV, so it matters most in narrow gaps. Our DFT code is probably nearer to HSE06's own result, since its all-electron and PAW gaps agreed within 3% in three such crystals, though no independent code has confirmed that."]}, "notes": ["Eu's 4f electrons are in the valence. Functionals often place such levels poorly, and we haven't tested r²SCANh on them."], "structure": {"cell": {"a": 4.23, "c": 17.944}, "sites": [["Eu", "2a", 0, 0, 0], ["In", "4f", "1/3", "2/3", 0.1723], ["As", "4f", "1/3", "2/3", 0.6071]], "relaxed_in": "r²SCANh", "starting_structure": "a measured one from the Crystallography Open Database", "before_relaxation": {"space_group": "P6_3/mmc", "cell": {"a": 4.207, "c": 17.889}, "sites": [["Eu", "2a", 0, 0, 0], ["In", "4f", "1/3", "2/3", 0.1727], ["As", "4f", "1/3", "2/3", 0.6075]]}}, "values": {"volume_Å3_per_atom": 27.8, "density_g_per_cm3": 6.35, "formation_energy_eV_per_atom": -0.83, "band_gap_eV": 0.14, "least_direct_gap_eV": 0.14, "magnetic_order": "antiferromagnetic", "net_spin_moment_μB_per_formula_unit": 0.0, "largest_atomic_spin_moment_μB": 6.92}, "measured": ["Measured at 90 K: a = 4.207 Å and c = 17.889 Å (Goforth et al., Inorganic Chemistry, 2008; COD 4306483). The relaxed volume is 1.4% larger. In the measured cell, the relaxed fractional coordinates put every atom within 0.01 Å of its measured place."], "notes_on_the_results": {"notes": ["Relaxed EuIn₂As₂: space group P6_3/mmc, 10 atoms in the primitive cell, 27.80 Å³ per atom, 6.35 g/cm³", "Neighbours: Eu has 6 As at 3.11 Å [EuAs₆ octahedron, angles 86 to 94°]. In has 3 As at 2.71 Å and 1 In at 2.79 Å [InAs₃, with angles of 103°]. As has 3 In at 2.71 Å and 3 Eu at 3.11 Å. The shortest Eu–In distance is 3.94 Å.", "Formation energy: −0.830 eV per atom, from distorted bcc Eu (space group Cmme, antiferromagnetic in the lowest state that our search found in r²SCANh), tetragonal In (space group I4/mmm) and grey As (space group R-3m).", "Magnetism: undecided, since r²SCANh can't rank its best parallel and opposed orders. The results here are for the one that is antiferromagnetic, with no net moment. Spins are parallel out to 8.46 Å, and opposed in all of the Eu–Eu pairs at 8.97 Å and in all at 9.92 Å. The spins form alternating (001) layers, 9.0 Å apart. The moments within atomic spheres, whose radii are about 0.4 of each atom's shortest bond and so grow with it, are Eu ±6.92 μB. r²SCAN searched the magnetic orders from seven collinear starts, and its best with opposed spins was then relaxed in r²SCANh, as were parallel spins. In r²SCANh it lies 10.7 meV per Eu below them, give or take 100 on these k-meshes, which is too little to rank them. The order that can't be ranked against this one has a net moment. In r²SCAN itself, the best order with opposed spins lies 0.8 meV per Eu above parallel spins.", "r²SCAN had relaxed the crystal to 27.83 Å³ per atom.", "Band gap (r²SCANh): 0.14 eV, direct, at Γ. On this structure r²SCAN has no gap."]}, "run_times": {"this_calculation": ["Our DFT code, r²SCAN single point, 7 runs (10 atoms, spin-polarised): from 25 s (72 k-points) to 53 s (288 k-points, light settings) on 4 vCPUs (Intel Xeon), summing to 5.0 min.", "Our DFT code, r²SCAN single point, 11 runs (spin-polarised): from 9 s (10 atoms, 432 k-points) to 2.2 min (40 atoms, 72 k-points, light settings) on 16 vCPUs, summing to 7.8 min.", "Our DFT code, r²SCAN relaxation (10 atoms, 243 k-points, spin-polarised, 5 steps): 54 s on 16 vCPUs (Intel Xeon).", "Our DFT code, r²SCANh single point, 2 runs (10 atoms, spin-polarised): 32 s (98 k-points) and 47 s (72 k-points) on 16 vCPUs (AMD EPYC).", "Our DFT code, PBEsol+U single point, 4 runs (10 atoms, 16 k-points, spin-polarised): 19 to 23 s each on 4 vCPUs (Intel Xeon), summing to 80 s.", "Our DFT code, PBEsol+U search for the lowest filling of the orbitals (10 atoms, 16 k-points, spin-polarised, light settings): 40 s on 4 vCPUs (Intel Xeon).", "Our DFT code, r²SCANh single point, 4 runs (10 atoms, spin-polarised): from 1.7 min to 7.2 min (both of those: 72 k-points) on 16 vCPUs, summing to 18 min.", "Our DFT code, r²SCANh relaxation, 2 runs (10 atoms, 72 k-points, spin-polarised, 5 steps): 2.3 to 2.5 min each on 16 vCPUs (AMD EPYC).", "Our DFT code, r²SCAN single point with band energies, 4 runs (10 atoms, 432 k-points, spin-polarised): from 10 s (bands at 34 k-points) to 56 s (bands at 88 k-points) on 16 vCPUs, summing to 97 s.", "Our DFT code, r²SCANh single point with band energies, 6 runs (10 atoms, 98 k-points, bands at 3 k-points, spin-polarised): 74 s to 5.3 min each on 16 vCPUs, summing to 18 min.", "Together these used 14 vCPU-hours."]}}